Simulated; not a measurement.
{"formula": "Sc3Pd4Ge4", "space_group": "Immm", "property": "electric field gradients and quadrupole couplings", "method": {"name": "r²SCAN", "program": "our DFT code", "known_error": "In our tests on 74 crystals, 83 quadrupole couplings of various elements lay typically 10% from the measured ones, and within 25% four times in five, though small ones can be far off."}, "notes": ["The gradients are for atoms at rest. Vzz is the tensor's principal value of largest size. A coupling is the size of eQVzz/h, for the isotope's tabulated quadrupole moment Q (Stone, IAEA, INDC(NDS)-0833, 2021). A site's number counts its element's sites in the structure's order.", "The gradient at Pd is what is left of large parts that cancel. In our repeats of gradients over 0.3 × 10²¹ V/m² that passed our other checks, our DFT code's and VASP's sizes differed by over a quarter at 3 of 36 sites of Pd and 12 of 55 of Pt."], "caution": "Some of these results are doubtful; see the notes after them.", "structure": {"cell": {"a": 4.007, "b": 6.991, "c": 13.428}, "sites": [["Sc", "2a", 0, 0, 0], ["Sc", "4j", 0.5, 0, 0.3769], ["Pd", "8l", 0, 0.2983, 0.3255], ["Ge", "4h", 0, 0.1865, 0.5], ["Ge", "4i", 0, 0, 0.22]], "relaxed_in": "r²SCAN", "starting_structure": "a calculated one from the Alexandria database"}, "values": {"sites": {"Sc1": {"Vzz_1e21_V_per_m2": -0.85, "asymmetry": 0.73, "Vzz_axis": "along c (towards a neighbouring Ge)", "isotope": "45Sc", "quadrupole_coupling_size_MHz": 4.53, "highest_NQR_line_MHz": 0.916}, "Sc2": {"Vzz_1e21_V_per_m2": 0.75, "asymmetry": 0.84, "Vzz_axis": "along b", "isotope": "45Sc", "quadrupole_coupling_size_MHz": 3.97, "highest_NQR_line_MHz": 0.786}, "Pd": {"Vzz_1e21_V_per_m2": -4.23, "asymmetry": 0.0, "isotope": "105Pd", "quadrupole_coupling_size_MHz": 67.4, "highest_NQR_line_MHz": 20.2}, "Ge1": {"Vzz_1e21_V_per_m2": 9.99, "asymmetry": 0.11, "isotope": "73Ge", "quadrupole_coupling_size_MHz": 47.3, "highest_NQR_line_MHz": 7.88}, "Ge2": {"Vzz_1e21_V_per_m2": 5.31, "asymmetry": 0.8, "isotope": "73Ge", "quadrupole_coupling_size_MHz": 25.2, "highest_NQR_line_MHz": 3.96}}}, "ground_state": {"method": "r²SCAN", "program": "our DFT code", "energy_above_hull_meV_per_atom": 9, "magnetic_order": "none"}, "notes_on_the_results": {"notes": ["At Pd, Ge1 and Ge2, a coarser mesh of k-points may change the gradient by up to a quarter, or by 0.04 × 10²¹ V/m² where it is small.", "Where the asymmetry is near 1, Vzz's sign and axis say little."]}, "run_times": {"this_property": ["Our DFT code, r²SCAN single point with electric field gradients (11 atoms, 1,024 k-points): 16 s on 16 vCPUs (AMD EPYC).", "Our DFT code, r²SCAN single point with electric field gradients (11 atoms, 480 k-points): 29 s on 4 vCPUs (AMD EPYC).", "Together these used 6.2 vCPU-minutes."]}}